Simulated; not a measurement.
{"formula": "CaPo", "space_group": "Fm-3m", "property": "quasiparticle band gap", "method": {"name": "G₀W₀ from r²SCAN, without phonons or spin–orbit coupling, but for the values that name the coupling", "program": "dft", "known_error": "We have no test against measurement on compounds of Po or At, and in our tests on nine simple ones of Tl, Pb or Bi, G₀W₀ from r²SCAN was 0.3 eV too wide on average with spin–orbit coupling."}, "notes": ["For the gap with spin–orbit coupling, each band edge is moved as the coupling moves it in r²SCAN.", "Excitons absorb light below this gap: by some tens of meV in a covalent semiconductor, by up to several tenths of an eV in an oxide, and by 1 to 4 eV where molecular ions or separate groups, such as NO₂⁻ or VO₄³⁻, hold them.", "The DFT code gives the quasiparticle levels, and our own scripts extrapolate them in plane waves and k-points and interpolate them onto a denser mesh of k-points.", "The remaining notes are on the crystal's structure and ground state.", "Nearly all the compounds of Po from which the hull is built are copies of like elements' compounds, so a missing competing phase is likelier than usual."], "values": {"band_gap_eV": 2.87, "gap_type": "indirect", "valence_top_at": "Γ", "conduction_bottom_at": "X", "least_direct_gap_eV": 3.14, "least_direct_gap_at": "Γ", "numerical_error_eV": 0.07, "quasiparticle_weight_at_valence_top": 0.79, "quasiparticle_weight_at_conduction_bottom": 0.79, "gap_between_the_same_states_in_r²SCAN_eV": 1.75, "gap_between_the_same_states_with_bare_exchange_eV": 7.8, "band_gap_with_spin_orbit_eV": 2.08, "least_direct_gap_with_spin_orbit_eV": 2.39}, "structure": {"cell": {"a": 6.502}, "sites": [["Ca", "4a", 0, 0, 0], ["Po", "4b", 0.5, 0.5, 0.5]], "relaxed_in": "r²SCAN+rVV10", "starting_structure": "a calculated one from the Materials Cloud three-dimensional crystals database, as copied in the data set Massive Atomic Diversity"}, "ground_state": {"method": "r²SCAN+rVV10", "program": "dft", "energy_above_hull_meV_per_atom": 0, "band_gap_eV": 1.72, "band_gap_with_spin_orbit_eV": 0.94, "magnetic_order": "none"}, "notes_on_the_results": {"notes": ["G₀W₀ starts from r²SCAN without rVV10, whose gap on this structure is 1.75 eV.", "On 64 k-points, with the screening and the empty bands cut off at 100 eV, G₀W₀'s gap is an unconverged 2.74 eV. Extrapolating the mesh, from 27 and 64 points, changes that by +0.06 eV. Extrapolating the basis, by runs with harder PAW files and cutoffs of up to 600 eV on a coarser mesh, changes it by +0.07 eV. The numerical error is about ±0.07 eV, mostly from the k-mesh."]}, "run_times": {"this_property": ["G₀W₀@r²SCAN quasiparticle energies with their ground state, 5 runs (2 atoms): from 5 s (3×3×3 k-mesh, 173 bands, 100 eV screening cutoff) to 15 s (2×2×2 k-mesh, 1,265 bands, 400 eV screening cutoff) on 4 vCPUs (Intel Xeon), summing to 39 s.", "G₀W₀@r²SCAN quasiparticle energies with their ground state (2 atoms, 2×2×2 k-mesh, 2,310 bands, 600 eV screening cutoff): 28 s on 16 vCPUs (Intel Xeon).", "r²SCAN+rVV10 single point with band energies (2 atoms, 5×5×5 k-mesh, bands at 7 k-points): 2 s on 4 vCPUs (AMD EPYC 9R45).", "r²SCAN single point, 2 runs (2 atoms): 1 s (5×5×5 k-mesh) and 2 s (8×8×8 k-mesh) on 4 vCPUs (Intel Xeon 6975P-C).", "r²SCAN single point with band energies, 3 runs (2 atoms, 5×5×5 k-mesh): from 2 s (bands at 6 k-points) to 3 s (bands at 13 k-points) on 4 vCPUs (Intel Xeon), summing to 8 s.", "r²SCAN+SOC single point with band energies (2 atoms, 5×5×5 k-mesh, with a search for the band edges over many further k-points): 7 s on 4 vCPUs (AMD EPYC 9R45).", "Together these used 11 vCPU-minutes."]}}